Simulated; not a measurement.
{"formula": "K2Au2P2Se6", "space_group": "C2/m", "property": "effective masses", "method": {"name": "r²SCAN+rVV10 without spin–orbit coupling or phonons, as the bare bands' conductivity masses, averaged over each edge's carriers at 300 K", "program": "The DFT code and BoltzTraP2 26.3.1", "known_error": "In our tests against HSE06 with spin–orbit coupling, r²SCAN's mean masses were 8% off for the electrons of 12 semiconductors and 13% off for the holes of nine, which were mostly too light."}, "notes": ["A carrier's mass is the harmonic mean over directions.", "The distance to the next band is the least at one k-point, among the states within 0.1 eV of the edge.", "Spin–orbit coupling on its heavy atoms can change the masses markedly.", "Coordinates of k are in the reciprocal axes of the conventional cell.", "The remaining notes are on the crystal's structure and ground state.", "The gap in r²SCAN+rVV10 is typically 20 to 30% too narrow, by our tests."], "structure": {"cell": {"a": 12.111, "b": 7.197, "c": 8.119, "beta": 115.47}, "sites": [["K", "4i", 0.2, 0, 0.7439], ["Au", "4g", 0, 0.2392, 0], ["P", "4i", 0.4767, 0, 0.3498], ["Se", "4i", 0.2822, 0, 0.1941], ["Se", "8j", 0.0759, 0.2463, 0.3283]], "relaxed_in": "r²SCAN+rVV10", "starting_structure": "a calculated one from the Materials Project"}, "values": {"electron_mass_mₑ": 0.35, "electron_masses_by_direction_mₑ": {"along b": 0.2, "at 8° from [10−1]": 0.48, "at 16° from [101]": 0.72}, "electron_density_of_states_mass_mₑ": 0.62, "effective_density_of_conduction_states_at_300_K_per_cm3": 1.2e+19, "conduction_bottom_at": "near k = (0.36, 0, −0.55)", "distance_to_the_next_conduction_band_eV": 0.49, "hole_mass_mₑ": 0.94, "hole_masses_by_direction_mₑ": {"along b": 0.5, "at 4° from [10−1]": 1.4, "at 21° from the normal to the ab plane": 2.2}, "hole_density_of_states_mass_mₑ": 1.9, "effective_density_of_valence_states_at_300_K_per_cm3": 6.4e+19, "valence_top_at": "near k = (0.38, 0, −0.21)", "distance_to_the_next_valence_band_eV": 0.17}, "ground_state": {"method": "r²SCAN+rVV10", "program": "dft", "energy_above_hull_meV_per_atom": 0, "magnetic_order": "none"}, "run_times": {"this_property": ["r²SCAN+rVV10 single point with band energies, 6 runs (12 atoms, 30 k-points): from 9 s (bands at 48 k-points) to 29 s (bands at 320 k-points) on 16 vCPUs (AMD EPYC), summing to 2.3 min.", "r²SCAN+rVV10 single point with band energies (12 atoms, 30 k-points, bands at 2 k-points): 10 s on 4 vCPUs (AMD EPYC).", "BoltzTraP2, band interpolation and Boltzmann transport (12 atoms, 5 bands, 755 irreducible k-points): 22 s on 4 vCPUs (AMD EPYC).", "Together these used 39 vCPU-minutes."]}}